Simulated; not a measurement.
{"material": "amorphous SiO₂/largely crystalline HfO₂ with an oxide layer of 75% U and 25% B", "family": "dipole layers between amorphous silica and largely crystalline hafnia", "design": {"dopant": "U", "codopant": "B", "share": 25}, "added_cations_1e14_per_cm2": {"B": 1.81, "U": 5.44}, "method": "Learned potentials made this structure. NEP89 quenched the two films, and PET-MAD relaxed them, and then, with every mass set to 25 u, melted the middle of the stack at 5000 K, held it at 3200 K for 4.5 ps, cooled it to 1400 K in 9 ps and then to 100 K, and relaxed it. r²SCAN at 500 eV (PAW, Γ point, dipole correction) then relaxed it for up to 12 steps, towards 0.12 eV/Å. Atoms tagged 0 stayed where the potentials put them, and those tagged 2 moved as one body. The undoped stacks' and crystalline oxides' values were calculated beforehand in the DFT code, with the same PAW files. A threshold shift is the vacuum step of a blank, which is the same stack with a layer of HfO₂, less this stack's.", "check_against_measurements": "This method missed its check: for six elements, differences between mean shifts were 0.32 V off, where 0.25 was allowed and predicting no change gives 0.44. That supports a large change's direction, and not its size. The other quantities are unchecked. No measured shift was compared for B. No measured shift was compared for U.", "limits": "There is no silicon channel, gate metal or fixed charge, and the layer was put at the interface by hand. The potentials have no explicit long-range electrostatics. PET-MAD's energies favour large dipoles more than r²SCAN's do, so it probably exaggerates differences between layers. The slab's free faces can set its gap. The melt's height is fixed by an assumed volume for each oxide, which the added thickness mostly repeats.", "note": "This is one small glass. Its step scatters from glass to glass by 0.6 to 1.2 V, depending on the layer, so only the mean of many is a prediction. A state's shares are as the DFT code divides it among the atoms, and another division would give other shares.", "zero_of_the_shifts": "The blank only adds HfO₂ to HfO₂, which should shift nothing, yet its vacuum step lies 0.26 ± 0.05 V from that of the stack with no layer, for an unknown cause. So the zero of these shifts is unsure by about that much, and those from the blank were mostly more negative than the measured ones.", "threshold_shift_of_all_cells_V": {"mean": -0.336, "standard_error": 0.064, "cells": 117, "mean_from_the_stack_with_no_layer": -0.076}, "r2SCAN": {"vacuum_step_hafnia_less_silica_eV": -1.186, "slab_gap_eV": 1.868, "highest_filled_state_shares": {"Si": 0.01, "O": 0.82, "Hf": 0.01, "U": 0.16, "B": 0.0}, "lowest_empty_state_shares": {"Si": 0.0, "O": 0.08, "Hf": 0.0, "U": 0.91, "B": 0.0}, "threshold_shift_V": -0.68, "largest_force_left_eV_per_angstrom": 0.107, "dopants": {"B": {"effective_coordination_number": 2.99, "oxygen_bond_angstrom": 1.376, "share_of_its_oxygens_on_Si": 0.5, "share_of_its_oxygens_on_Hf": 0.5}, "U": {"effective_coordination_number": 4.27, "oxygen_bond_angstrom": 1.999, "share_of_its_oxygens_on_Si": 0.32, "share_of_its_oxygens_on_Hf": 0.32}}, "Si_O_Si_bridges": 40, "oxygens_on_one_Si": 16, "O_O_bonds": 0}, "structure_from_the_learned_potentials": {"cell_angstrom": [10.5, 10.5, 30.0], "elements": "Si O O O O Si O Si O O O O O O O O Si O O O O Si Si O Si Si Si Si O O O O O O O O O Si O O O Si Si O O O Si O Si Si Si Si O O Si O O O O O O O Si Si O O Si Si O Si O O O O O O O Hf O O O O O O Hf Hf Hf Hf Hf Hf Hf O O Hf Hf Hf Hf Hf Hf Hf Hf Hf Hf O O O O O Hf O O O Hf O O Hf O O O O O O O O O O O O O Hf O O Hf O O O O O Hf O O O O O U O U O O O O O B U O O O U B O O O U O O O O O O O O U O", "tags": "00000110011001011111111110001000100000011011111001110100100101001111111022111212111212111222212111111221221221112122111222122212221122221112211211111111111111111111111111111", "positions_angstrom": [[9.438, 1.567, 7.368], [3.667, 6.087, 7.527], [10.252, 8.343, 5.747], [7.912, 2.169, 7.521], [0.241, 3.894, 8.649], [9.899, 9.571, 11.804], [8.708, 5.573, 16.65], [0.986, 3.529, 7.275], [6.335, 0.138, 7.282], [5.79, 5.948, 11.952], [9.436, 3.724, 13.563], [3.45, 8.221, 9.05], [4.907, 9.695, 5.39], [1.792, 2.152, 10.319], [9.073, 8.654, 8.246], [3.397, 6.246, 12.075], [9.818, 5.102, 12.772], [6.828, 1.414, 11.512], [1.403, 5.618, 10.316], [4.372, 2.62, 11.16], [3.347, 9.29, 12.802], [6.103, 6.998, 10.754], [7.552, 9.495, 17.709], [5.165, 4.549, 17.192], [10.427, 5.112, 9.745], [6.342, 1.71, 7.637], [2.511, 9.424, 8.46], [1.383, 8.343, 5.951], [10.407, 0.5, 11.22], [2.467, 2.821, 7.398], [5.47, 8.047, 7.331], [5.261, 2.635, 6.821], [4.77, 6.855, 13.914], [9.355, 0.16, 6.587], [1.267, 4.969, 6.601], [10.402, 2.577, 6.512], [9.43, 6.233, 8.987], [3.481, 10.419, 5.802], [10.253, 1.352, 8.762], [1.734, 10.212, 9.588], [5.386, 6.431, 9.423], [2.72, 5.62, 6.281], [2.806, 2.477, 11.542], [9.621, 4.762, 11.144], [5.887, 1.888, 9.165], [5.364, 8.315, 11.293], [2.04, 5.416, 11.832], [7.583, 8.795, 6.002], [6.082, 9.27, 6.467], [5.452, 1.531, 10.648], [4.701, 9.567, 12.012], [8.989, 7.69, 9.547], [2.229, 6.995, 5.517], [7.52, 1.136, 14.089], [9.071, 9.065, 6.658], [2.196, 9.582, 5.232], [0.859, 5.667, 12.898], [1.453, 8.596, 7.557], [3.56, 4.339, 5.614], [7.583, 7.439, 10.31], [3.37, 10.364, 7.442], [9.927, 8.406, 10.668], [4.518, 7.212, 8.339], [3.714, 2.834, 6.301], [8.346, 9.821, 12.269], [7.388, 5.91, 18.932], [7.205, 0.378, 12.707], [6.15, 6.868, 14.808], [1.837, 9.329, 15.435], [0.77, 0.959, 9.941], [4.61, 0.146, 10.79], [3.457, 1.497, 5.371], [0.207, 9.827, 22.742], [3.712, 2.054, 22.95], [7.202, 8.026, 14.341], [6.001, 7.007, 16.415], [5.262, 1.933, 17.207], [7.21, 0.581, 24.33], [5.492, 3.493, 21.044], [7.206, 9.827, 22.743], [0.355, 0.974, 19.135], [8.976, 3.423, 21.005], [1.925, 3.466, 21.122], [5.458, 6.988, 24.761], [7.305, 4.708, 20.584], [3.71, 0.58, 24.329], [9.114, 2.06, 19.159], [7.338, 10.059, 20.593], [1.946, 7.607, 19.36], [1.958, 8.418, 23.226], [8.959, 3.172, 23.246], [8.957, 4.546, 24.715], [1.96, 1.731, 24.766], [8.898, 7.399, 19.285], [5.459, 8.418, 23.226], [0.253, 10.088, 20.647], [1.931, 2.233, 19.489], [5.288, 2.319, 19.264], [5.909, 1.053, 15.51], [3.711, 4.96, 20.714], [3.637, 10.115, 20.518], [7.208, 5.838, 24.34], [3.708, 5.838, 24.34], [5.284, 8.485, 21.027], [8.958, 6.987, 24.761], [5.457, 9.792, 24.693], [5.645, 6.059, 21.056], [1.956, 4.546, 24.715], [5.46, 3.17, 23.247], [9.249, 9.821, 15.191], [5.635, 0.653, 20.47], [1.967, 0.736, 20.986], [0.208, 5.837, 24.339], [0.266, 7.022, 15.574], [3.707, 4.578, 22.761], [0.209, 0.581, 24.329], [9.467, 1.851, 17.076], [8.976, 5.987, 20.858], [0.169, 8.637, 19.247], [0.208, 4.579, 22.759], [5.458, 4.546, 24.714], [7.209, 4.58, 22.76], [0.226, 3.53, 19.04], [0.209, 2.056, 22.95], [8.961, 9.79, 24.694], [1.957, 6.987, 24.759], [9.056, 6.405, 13.41], [3.709, 7.302, 22.944], [0.208, 7.301, 22.942], [8.959, 8.417, 23.226], [7.246, 3.192, 19.039], [7.07, 8.673, 19.091], [1.96, 3.17, 23.246], [8.96, 1.73, 24.768], [7.208, 7.301, 22.943], [7.211, 2.056, 22.951], [8.962, 0.757, 20.825], [0.507, 1.506, 14.659], [0.147, 4.841, 20.594], [5.462, 1.73, 24.768], [1.96, 9.793, 24.694], [0.024, 6.148, 18.787], [8.876, 8.649, 21.037], [3.704, 9.826, 22.741], [0.999, 5.367, 16.854], [3.693, 3.687, 19.21], [9.272, 8.028, 14.776], [2.411, 3.88, 12.146], [6.58, 10.026, 16.537], [1.876, 5.943, 20.656], [2.279, 6.531, 17.569], [3.988, 6.835, 19.774], [4.639, 6.316, 12.67], [9.279, 2.33, 15.204], [8.663, 8.376, 17.303], [5.778, 10.169, 13.11], [2.229, 2.775, 17.282], [2.087, 10.451, 14.084], [5.052, 7.201, 20.548], [3.61, 1.175, 19.173], [7.899, 0.37, 18.608], [0.083, 4.043, 15.983], [6.941, 5.085, 16.874], [4.986, 3.095, 14.792], [3.897, 0.811, 15.156], [1.954, 8.687, 21.16], [2.615, 4.758, 15.56], [2.511, 1.34, 12.698], [3.11, 9.126, 18.941], [6.759, 5.357, 14.772], [7.49, 2.877, 15.873], [3.639, 3.09, 16.055], [0.293, 9.179, 13.08]]}, "structure_after_r2SCAN": {"cell_angstrom": [10.5, 10.5, 30.0], "elements": "Si O O O O Si O Si O O O O O O O O Si O O O O Si Si O Si Si Si Si O O O O O O O O O Si O O O Si Si O O O Si O Si Si Si Si O O Si O O O O O O O Si Si O O Si Si O Si O O O O O O O Hf O O O O O O Hf Hf Hf Hf Hf Hf Hf O O Hf Hf Hf Hf Hf Hf Hf Hf Hf Hf O O O O O Hf O O O Hf O O Hf O O O O O O O O O O O O O Hf O O Hf O O O O O Hf O O O O O U O U O O O O O B U O O O U B O O O U O O O O O O O O U O", "tags": "00000110011001011111111110001000100000011011111001110100100101001111111022111212111212111222212111111221221221112122111222122212221122221112211211111111111111111111111111111", "positions_angstrom": [[9.438, 1.567, 7.368], [3.667, 6.087, 7.527], [10.252, 8.343, 5.747], [7.912, 2.169, 7.521], [0.241, 3.894, 8.649], [9.821, 9.563, 11.778], [8.489, 5.96, 16.169], [0.986, 3.529, 7.275], [6.335, 0.138, 7.282], [5.748, 6.027, 11.947], [9.56, 3.682, 13.478], [3.45, 8.221, 9.05], [4.907, 9.695, 5.39], [1.748, 2.163, 10.332], [9.073, 8.654, 8.246], [3.36, 6.304, 11.961], [9.836, 5.091, 12.703], [6.724, 1.471, 11.588], [1.392, 5.648, 10.248], [4.317, 2.682, 11.099], [3.237, 9.266, 12.644], [6.097, 7.027, 10.726], [7.551, 9.32, 17.602], [5.13, 4.351, 16.982], [10.424, 5.114, 9.712], [6.342, 1.71, 7.637], [2.511, 9.424, 8.46], [1.383, 8.343, 5.951], [10.412, 0.479, 11.236], [2.467, 2.821, 7.398], [5.47, 8.047, 7.331], [5.261, 2.635, 6.821], [4.655, 7.064, 13.791], [9.355, 0.16, 6.587], [1.267, 4.969, 6.601], [10.402, 2.577, 6.512], [9.43, 6.233, 8.987], [3.481, 10.419, 5.802], [10.253, 1.352, 8.762], [1.735, 10.218, 9.586], [5.389, 6.422, 9.411], [2.72, 5.62, 6.281], [2.767, 2.508, 11.542], [9.628, 4.73, 11.096], [5.91, 1.882, 9.172], [5.387, 8.388, 11.198], [2.016, 5.454, 11.759], [7.583, 8.795, 6.002], [6.082, 9.27, 6.467], [5.403, 1.585, 10.642], [4.628, 9.572, 11.932], [8.98, 7.682, 9.532], [2.229, 6.995, 5.517], [7.412, 1.036, 14.156], [9.071, 9.065, 6.658], [2.196, 9.582, 5.232], [0.84, 5.74, 12.82], [1.453, 8.596, 7.557], [3.56, 4.339, 5.614], [7.581, 7.432, 10.294], [3.37, 10.364, 7.442], [9.9, 8.403, 10.653], [4.518, 7.212, 8.339], [3.714, 2.834, 6.301], [8.264, 9.88, 12.177], [7.524, 5.674, 18.69], [7.125, 0.377, 12.711], [6.025, 6.929, 14.676], [1.633, 9.218, 15.291], [0.76, 0.953, 9.946], [4.561, 0.2, 10.768], [3.457, 1.497, 5.371], [0.278, 9.624, 22.563], [3.782, 1.85, 22.771], [7.2, 7.977, 14.294], [5.835, 6.987, 16.294], [5.312, 1.696, 16.981], [7.281, 0.378, 24.152], [5.564, 3.278, 20.884], [7.276, 9.623, 22.565], [0.393, 0.792, 18.95], [9.045, 3.226, 20.832], [2.005, 3.266, 20.931], [5.528, 6.784, 24.583], [7.374, 4.498, 20.399], [3.78, 0.376, 24.15], [9.146, 1.878, 19.02], [7.385, 9.844, 20.457], [2.042, 7.409, 19.178], [2.029, 8.215, 23.048], [9.03, 2.968, 23.067], [9.027, 4.342, 24.537], [2.03, 1.528, 24.587], [8.996, 7.217, 19.128], [5.529, 8.214, 23.047], [0.315, 9.905, 20.467], [1.996, 2.039, 19.292], [5.368, 2.091, 19.118], [5.688, 0.597, 15.341], [3.787, 4.744, 20.546], [3.702, 9.908, 20.325], [7.278, 5.634, 24.162], [3.778, 5.635, 24.161], [5.353, 8.279, 20.855], [9.028, 6.783, 24.583], [5.528, 9.589, 24.514], [5.763, 5.856, 20.828], [2.027, 4.342, 24.536], [5.53, 2.966, 23.068], [9.152, 9.647, 15.064], [5.672, 0.439, 20.333], [2.03, 0.538, 20.775], [0.278, 5.634, 24.16], [0.362, 6.803, 15.617], [3.777, 4.374, 22.582], [0.28, 0.378, 24.151], [9.382, 1.719, 16.935], [9.05, 5.793, 20.663], [0.253, 8.437, 19.083], [0.278, 4.376, 22.581], [5.529, 4.342, 24.536], [7.279, 4.376, 22.581], [0.276, 3.35, 18.879], [0.279, 1.852, 22.772], [9.032, 9.587, 24.516], [2.028, 6.784, 24.581], [9.005, 6.33, 13.348], [3.779, 7.098, 22.766], [0.278, 7.097, 22.764], [9.029, 8.213, 23.048], [7.283, 2.969, 18.906], [7.132, 8.438, 18.955], [2.031, 2.966, 23.067], [9.03, 1.526, 24.589], [7.279, 7.097, 22.765], [7.281, 1.852, 22.773], [9.008, 0.549, 20.655], [0.459, 1.371, 14.579], [0.224, 4.645, 20.436], [5.532, 1.527, 24.59], [2.03, 9.589, 24.516], [0.116, 5.969, 18.575], [8.947, 8.451, 20.859], [3.774, 9.623, 22.563], [1.126, 5.124, 16.756], [3.806, 3.464, 19.06], [9.282, 7.836, 14.851], [2.37, 3.926, 12.113], [6.489, 9.732, 16.472], [1.946, 5.737, 20.468], [2.491, 6.17, 17.463], [4.052, 6.63, 19.627], [4.566, 6.424, 12.588], [9.266, 2.292, 15.073], [8.76, 8.319, 17.181], [5.675, 10.149, 13.111], [2.231, 2.831, 17.152], [1.944, 10.361, 13.956], [5.132, 6.998, 20.37], [3.67, 0.967, 18.953], [7.859, 0.198, 18.473], [-0.127, 4.031, 15.997], [6.869, 5.129, 16.634], [5.029, 2.661, 14.594], [3.671, 0.547, 15.147], [2.045, 8.487, 20.962], [2.631, 4.459, 15.272], [2.544, 1.384, 12.712], [3.21, 8.909, 18.737], [6.447, 5.348, 14.586], [7.722, 3.201, 15.692], [3.737, 2.923, 15.915], [0.19, 9.117, 13.054]]}, "run_times": ["melt and quench of 2 cells with the learned potential PET-MAD, 64 runs (173 atoms): 2,401 to 6,276 s each on 4 vCPUs (AMD EPYC, Intel Xeon).", "r²SCAN relaxation, 126 runs (173 atoms): 574 to 7,458 s each on 16 vCPUs (AMD EPYC, Intel Xeon).", "HSE06 single point, 4 runs (173 atoms): 693 to 2,666 s each on 16 vCPUs (AMD EPYC, Intel Xeon)."]}